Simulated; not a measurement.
{"formula": "SrSnF6", "space_group": "Fm-3m", "property": "point defect", "of": {"defect": "Sr vacancy"}, "method": {"name": "r²SCAN supercell at one k-point, searched from several starting structures in PBEsol, corrected for its size, and set against HSE06's band edges", "program": "VASP 6.6.1, with our DFT code for the band edges and the permittivity, and pydefect 0.10.1 for the correction"}, "notes": ["Only the nearest neighbours are listed, so longer bonds may be left out.", "The remaining notes are on the crystal's structure and ground state.", "The gap of a halide in r²SCAN is typically 25 to 35% too narrow, by our tests."], "caution": "Some of these results are doubtful; see the notes after them.", "values": {"stable_charges": null, "transition_levels": null, "formation_energy_with_fermi_level_at_valence_band_top_eV": null, "formation_energy_with_fermi_level_in_mid_gap_eV": null}, "structure": {"cell": {"a": 8.756}, "sites": [["Sr", "4a", 0, 0, 0], ["Sn", "4b", 0.5, 0.5, 0.5], ["F", "24e", 0.275, 0, 0]], "relaxed_in": "r²SCAN", "starting_structure": "a calculated one, made by putting other elements into a structure from the Materials Project or the Crystallography Open Database and relaxing it with the learned potential PET-OMat"}, "ground_state": {"method": "r²SCAN", "program": "our DFT code", "energy_above_hull_meV_per_atom": 16, "magnetic_order": "none"}, "notes_on_the_results": {"notes": ["Charges from +4 to −2 were calculated, in a supercell of 48 atoms whose images lie 10.7 Å apart. There, at one mean-value k-point, away from Γ, VASP relaxed 43 defect structures with PBEsol, and then, with r²SCAN, the best at each charge that the defect held. A relaxation stops, often at its first step in the second functional, once it is predicted to gain under 4 meV more in the first or 8 meV in the second, and that gain is counted. One that runs out of steps may have up to 50 meV left. The size correction (after Kumagai and Oba) uses a static permittivity of 4.3.", "The band edges are HSE06's, by our DFT code, 8.1 eV apart. Aligned by the mean electrostatic potential, HSE06's valence-band top lies 1.13 eV below r²SCAN's, and its conduction-band bottom 0.24 eV above r²SCAN's, whose gap is 6.72 eV with the supercell's settings. These values leave out spin–orbit coupling, which hardly changes the ground state's gap. Unless it is said below, a deep level stays put while those edges move, so its depth changes by that edge's shift.", "The defect's levels aren't settled, since at a charge of +1 a run didn't finish or didn't settle.", "The study goes on without counting those runs of the defect, so none of the numbers below is settled. That leaves no calculated state at a charge of +1, though one there may be stable. It may lie far lower, so any formation energy below may be far too high, and any charge beyond those that were calculated is a guess. As the Fermi level rises through the gap, the defect's charge goes from +2 to −1, then −2. (+2/−1) isn't settled: at a charge of +1, a state that holds its electron may be missing. Whatever that state's energy, the charges +2 and 0 cross 1.64 eV above the valence-band top and 6.45 eV below the conduction-band bottom. (−1/−2) lies 4.30 eV above the valence-band top and 3.79 eV below the conduction-band bottom: its hole traps itself on a single F (one with 1 Sn neighbour). That comes from the closed shell's own orbital, counted from the band edge, which avoids the self-interaction that spreads such a carrier. This level moves with that edge, so HSE06's shift is no part of its depth.", "At a charge of −2, its 6 nearest F (at first 2.41 Å away) move about 0.1 Å outwards. At a charge of +2, one F atom nearby moves 3.2 Å, into the empty site, and then has 2 F at 1.70 Å, while one other F atom moves 2.8 Å, and 4 atoms have between them formed 2 F–F bonds of 1.69 Å. At a charge of −1 the defect has the trapped hole. 97% of its orbital is on one F. The F's bond to Sn, of 1.92 Å, lengthens by 0.33 Å. Farther out, two F at 3.48 to 4.54 Å move most, by 0.58 to 0.62 Å.", "Formation energy, not settled: 1.85 eV with the Fermi level in mid-gap (1.85 eV at the valence-band top and −5.99 eV at the conduction-band bottom), under the conditions of growth that favour the defect most, with a chemical potential, counted from the element at 0 K, of −11.26 eV for Sr, in equilibrium with F₂ gas at 1000 K and 1 bar and solid SnF₄ from the Materials Project. Under the conditions that favour it least, it costs 5.02 eV more. Where the energy is below zero, the defect would form until it had moved the Fermi level.", "At a charge of −1 the defect can capture an electron from the conduction-band bottom, which frees 3.79 eV. Its luminescence isn't settled, since its levels aren't, so these numbers are only for information. The atoms then move, by 6.9 amu^½ Å in mass-weighted distance, and give 2.17 eV to phonons, so the emission peaks at 1.62 eV. Of that relaxation, 0.63 eV is the correction for the cell's size, mostly for the ions' polarisation beyond it. The motion and its forces are only those within the cell. By the forces that set off that motion, the phonons' mean energy is 42 meV, and so the Huang–Rhys factor is 51. That makes the band 0.71 eV wide at half its height in the cold, and 0.87 eV at 300 K. The two states' parabolas cross 0.30 eV up, which is the classical barrier to capture without light. Any error in HSE06's gap passes into these energies.", "At a charge of +4, −1 and −2 at least one starting structure didn't settle, or rearranged the whole cell, and is left out. At a charge of 0 or above, the vacancy's holes can bond the anions around it in many ways. So further starting structures brought those anions together, or moved one towards the empty site. The most promising new structures, if any, were also relaxed in r²SCAN, and count where it finds them clearly lower. A still lower one isn't ruled out.", "These further numbers aren't settled. With a calculated band mass of 0.71 free-electron masses, a hydrogen-like model would bind the electron at a charge of +1 by roughly 2.1 eV, though it doesn't hold for so tight an orbit.", "The remaining notes are on the crystal's structure and ground state.", "The crystal lies 16 meV per atom above another structure of this formula, one from our own calculations in space group P4_2/m."], "on_the_method": {"known_error": "This sort of defect wasn't checked systematically, but donors' levels deeper than 0.1 eV were 0.4 eV from measured ones on average, and anion vacancies' 0.6 eV; formation energies were 0.5 eV off for Schottky and Frenkel pairs, nearly all in halides, and a like calculation of neutral oxygen vacancies was 0.8 eV off."}}, "run_times": {"this_property": ["Our DFT code, HSE06 single point (8 atoms, 3×3×3 k-mesh): 7 s on 16 vCPUs (AMD EPYC).", "Our DFT code, r²SCAN single point with band energies (8 atoms, 5×5×5 k-mesh, bands at 4 k-points): 7 s on 4 vCPUs (AMD EPYC).", "Our DFT code, r²SCAN DFPT Γ-point phonons, permittivity and Born charges with their ground state (8 atoms, 4×4×4 k-mesh, further k-points of its own for the field's response): 36 s on 4 vCPUs (AMD EPYC).", "pydefect, finite-size charge corrections, 45 runs: 1 to 4 s each on 4 vCPUs, summing to 1.7 min.", "Its runs, timed or not, include those on the perfect crystal, and any on an element, but not those behind its hull of competing phases."]}}